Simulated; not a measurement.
{"formula": "HgTeF6", "space_group": "P-31c", "property": "refractive index and optical absorption", "method": {"name": "r²SCAN by independent particles, moved to HSE06's gap, without excitons, local fields, phonons or spin–orbit coupling", "program": "dft", "known_error": "In our tests on 54 crystals with direct gaps over 1.2 eV, it missed the refractive index measured below the gap by 3% on average, while Abbe numbers were about a quarter too high, and absorption near the edge was often only half the measured."}, "notes": ["If p, d or f levels of Hg and Te form a band edge, spin–orbit coupling mixes them, which can brighten a weak or forbidden transition, though not one that parity forbids.", "The onsets share the error of HSE06's gap. In our tests on 150 semiconductors to which it gave 1 to 4 eV, HSE06 missed the measured gap by 0.3 eV on average, and was up to about 1 eV too narrow in ionic ones.", "The remaining notes are on the crystal's structure and ground state.", "The gap of a halide in r²SCAN is typically 25 to 35% too narrow, by our tests."], "values": {"refractive_index_at_long_wavelengths": 1.8, "electronic_permittivity": 3.24, "refractive_index_at_589_nm": 1.9, "refractive_index_at_589_nm_by_polarisation": {"across c": 1.87, "along c": 1.94}, "birefringence_at_long_wavelengths": 0.061, "birefringence_at_589_nm": 0.07, "abbe_number": 9.5, "onset_of_direct_absorption_at_1_per_μm_eV": 3.15, "onset_above_band_gap_eV": 0.26, "onset_of_direct_absorption_at_10_per_μm_eV": 3.4, "direct_absorption_at_589_nm_per_μm": 0, "efficiency_of_an_ideal_solar_cell_0.5_μm_thick_by_direct_absorption_percent": 2.8}, "structure": {"cell": {"a": 5.386, "c": 10.709}, "sites": [["Hg", "2c", "1/3", "2/3", 0.25], ["Te", "2b", 0, 0, 0], ["F", "12i", 0.0165, 0.3172, 0.1151]], "relaxed_in": "r²SCAN", "starting_structure": "a calculated one from the Alexandria database"}, "ground_state": {"method": "r²SCAN", "program": "dft", "energy_above_hull_meV_per_atom": 111, "magnetic_order": "none"}, "notes_on_the_results": {"notes": ["Every transition is moved up by 0.97 eV, which makes the least direct gap 3.13 eV, as in HSE06. The band gap in HSE06 is 2.89 eV, and without phonons nothing is absorbed between the two.", "The transition across r²SCAN's least direct gap, at M, is weak: its Kane energy 2|p|²/m is 0.18 eV, as a mean over polarisations (0.08 across c and 0.38 along c). The first transition at that point whose mean Kane energy is 1 eV or more lies 0.37 eV higher.", "The polarisations' onsets lie close together: their spread, from where one reaches 1 per μm to where all do, is 0.08 eV.", "Up to 10 eV, the mean ε₂, smoothed by 0.1 eV, has peaks of 4.6 at 3.8 eV, 4.1 at 6.2 eV and 3.3 at 8.3 eV.", "Sunlight (AM1.5G) offers 2.5 mA/cm² above the band gap of 2.89 eV, of which a film 500 nm thick on a mirror, with no reflection at its front, absorbs 1.2 by direct transitions. With only the radiative loss of a perfect absorber with that gap, a film's efficiency would be 2.8%.", "Spin–orbit coupling, which is left out, narrows the band gap by 0.05 eV, but hardly changes the least direct one."]}, "run_times": {"this_property": ["HSE06 single point with band energies (16 atoms, 48 k-points, bands at 2 k-points): 44 s on 16 vCPUs (Intel Xeon).", "r²SCAN single point with independent-particle optics (16 atoms, 75 k-points, 133 bands, k·p interpolation between the k-points): 79 s on 4 vCPUs (Intel Xeon).", "r²SCAN single point with independent-particle optics (16 atoms, 75 k-points, 1 k-point for the optics, 25 empty bands): 24 s on 4 vCPUs (Intel Xeon).", "Together these used 19 vCPU-minutes."]}}